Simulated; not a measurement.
{"formula": "Ca2YNbO6", "space_group": "P2_1/c", "property": "band gap under pressure", "method": {"name": "r²SCAN, from cells of slightly less and more volume with the shape and atoms relaxed, at 0 K", "program": "our DFT code", "known_error": "In our tests of r²SCAN on nine mostly stiff crystals without moments, the gap's dE/d ln V was on average 1.0 eV from the measured one and its dE/dP 7 meV per GPa, though a soft crystal's error per GPa can be many times that."}, "notes": ["The remaining notes are on the crystal's structure and ground state.", "In a wide-gap oxide of Ti, V, Nb, Ta, Mo or W, the gap in r²SCAN is typically 0 to 15% below the measured edge of absorption, by our tests."], "values": {"gap_slope_with_pressure_meV_per_GPa": 12.5, "gap_slope_with_log_volume_eV": -1.89, "least_direct_gap_slope_with_log_volume_eV": -1.74, "hydrostatic_bulk_modulus_GPa": 151}, "structure": {"cell": {"a": 5.582, "b": 5.817, "c": 9.787, "beta": 124.66}, "sites": [["Ca", "4e", 0.2618, 0.0546, 0.7465], ["Y", "2a", 0, 0, 0], ["Nb", "2d", 0.5, 0, 0.5], ["O", "4e", 0.1531, 0.0489, 0.2666], ["O", "4e", 0.2655, 0.6835, 0.0548], ["O", "4e", 0.3877, 0.2148, 0.0663]], "relaxed_in": "r²SCAN", "starting_structure": "a calculated one from the Materials Project"}, "ground_state": {"method": "r²SCAN", "program": "our DFT code", "energy_above_hull_meV_per_atom": 10, "band_gap_eV": 3.97, "magnetic_order": "none"}, "notes_on_the_results": {"notes": ["With 2% less and more volume (steps of 0.02 in ln V), and the shape and atoms relaxed, the pressure changes by +3.14 and −2.89 GPa, which is a bulk modulus of 151 GPa. Each 1% of volume changes a by 0.35%, b by 0.27% and c by 0.35%, and the angles too.", "The r²SCAN gap changes by +37 meV when squeezed and by −38 meV when stretched, so dE/d ln V is −1.89 eV and dE/dP is 12.5 meV per GPa.", "The least direct gap changes by +34 meV when squeezed and by −35 meV when stretched, so its dE/d ln V is −1.74 eV and its dE/dP is 11.6 meV per GPa.", "The remaining notes are on the crystal's structure and ground state.", "An estimate puts this formula's other structure higher. It rests on a stored DFT result in VASP's r²SCAN, shifted by a fit to the scale of our DFT code's r²SCAN. Only the shift depends on a structure that a learned potential relaxed."]}, "run_times": {"this_property": ["Our DFT code, r²SCAN relaxation in a fixed cell, 7 runs (20 atoms, 150 k-points): from 9 s (2 steps) to 21 s (4 steps) on 16 vCPUs (AMD EPYC), summing to 1.9 min.", "Our DFT code, r²SCAN single point with band energies, 3 runs (20 atoms, 36 k-points): from 9 s to 10 s (both of those: bands at 62 k-points) on 16 vCPUs (AMD EPYC), summing to 29 s.", "Together these used 39 vCPU-minutes."]}}